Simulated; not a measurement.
{"formula": "Ag3CuS2", "space_group": "P1", "property": "electric field gradients and quadrupole couplings", "method": {"name": "r²SCAN", "program": "dft", "known_error": "In our tests on 74 crystals, 83 quadrupole couplings of various elements lay typically 10% from the measured ones, and within 25% four times in five, though small ones can be far off."}, "notes": ["The gradients are for atoms at rest. Vzz is the tensor's principal value of largest size. A coupling is the size of eQVzz/h, for the isotope's tabulated quadrupole moment Q (Stone, IAEA, INDC(NDS)-0833, 2021). A site's number counts its element's sites in the structure's order.", "The remaining notes are on the crystal's structure and ground state.", "r²SCAN puts Cu's and Ag's filled d levels too high, so such a compound's gap is typically 0.6 to 1.1 eV too narrow, and can close."], "caution": "The crystal's structure or ground state is in some doubt; see the notes after the results.", "structure": {"cell": {"a": 4.632, "b": 4.534, "c": 6.257, "alpha": 82.75, "beta": 88.94, "gamma": 74.17}, "sites": [["Ag", "1a", 0, 0, 0], ["Ag", "1a", 0.2125, 0.4953, 0.3702], ["Ag", "1a", 0.6902, 0.9573, 0.601], ["Cu", "1a", 0.5196, 0.5183, 0.9862], ["S", "1a", 0.2636, 0.753, 0.7049], ["S", "1a", 0.7805, 0.3172, 0.2732]], "relaxed_in": "r²SCAN", "starting_structure": "a calculated one from the Alexandria database"}, "values": {"sites": {"Ag1": {"Vzz_1e21_V_per_m2": -16.6, "asymmetry": 0.17}, "Ag2": {"Vzz_1e21_V_per_m2": 11.4, "asymmetry": 0.58}, "Ag3": {"Vzz_1e21_V_per_m2": 12.7, "asymmetry": 0.71}, "Cu": {"Vzz_1e21_V_per_m2": -7.81, "asymmetry": 0.06, "Vzz_axis": "towards a neighbouring S", "isotope": "63Cu", "quadrupole_coupling_size_MHz": 41.5, "highest_NQR_line_MHz": 20.8}, "S1": {"Vzz_1e21_V_per_m2": -5.86, "asymmetry": 0.32, "isotope": "33S", "quadrupole_coupling_size_MHz": 9.84, "highest_NQR_line_MHz": 5.0}, "S2": {"Vzz_1e21_V_per_m2": -3.7, "asymmetry": 0.44, "isotope": "33S", "quadrupole_coupling_size_MHz": 6.21, "highest_NQR_line_MHz": 3.21}}}, "ground_state": {"method": "r²SCAN", "program": "dft", "energy_above_hull_meV_per_atom": 32, "magnetic_order": "none"}, "notes_on_the_results": {"notes": ["By Löwdin's projections, Cu's d orbitals hold 9.76 electrons, and dxy + dx²−y² − (dxz + dyz)/2 − dz² is +0.19, with z along the axis of Vzz. These counts move charge from anions to cations, so they compare only between sites with like neighbours, and to about 0.03 electron. A positive imbalance makes Vzz more positive, but uneven p orbitals, which aren't counted, often outweigh it.", "The remaining notes are on the crystal's structure and ground state.", "Another structure of this formula, one from the Materials Project in space group I4_1/a, lies 20 meV per atom below the crystal."]}, "run_times": {"this_property": ["r²SCAN single point with electric field gradients (6 atoms, 320 k-points): 35 s on 4 vCPUs (AMD EPYC).", "r²SCAN single point (6 atoms, 320 k-points): 43 s on 4 vCPUs (AMD EPYC).", "Together these used 5.2 vCPU-minutes."]}}